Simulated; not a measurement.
{"formula": "BaNdFe2O5", "space_group": "Pmma", "property": "dielectric response", "method": {"name": "r²SCAN+U (U = 2.5 eV on Fe) finite displacements for the vibrations and the Born charges, by forces and Berry phases, and PBEsol+U (U = 3.5 eV on Fe) perturbation theory for the electronic permittivity, at 0 K, in its magnetic order", "program": "our DFT code", "known_error": "In our tests on magnetic insulators, nearly all with a U, PBEsol's electronic permittivity on its own structures was typically 17% above the measured one (17 crystals, whose mean errors ran from 5 to 40%), and in CrN, where it stood in as it does here, both permittivities were about 35% above those of one measured film, but no tested crystal had 4f in the core."}, "notes": ["The indices and the reflectance, at normal incidence, hold well below the gap and above the vibrations, and the polarisability is by Clausius and Mossotti's relation. A single permittivity is a mean over directions, and the single index and the reflectance follow from the mean electronic permittivity. The principal indices are listed lowest first, and the birefringence is their spread.", "Tensors have x along a and y in the plane of a and b, and a Born tensor is that of the atom at its site's listed position, with a row for each direction of the field. An element's sites are numbered in the structure's order.", "The listed frequencies are harmonic, at Γ and transverse, with each degenerate set given once. Stability away from Γ wasn't calculated.", "The remaining notes are on the crystal's structure and ground state.", "A measured crystal that otherwise matches it is reported with a distortion to a lower symmetry, which the calculated one lacks.", "Nd is calculated as trivalent, with its 4f electrons held in the core, so their moment and levels are left out. Its PAW file is pslibrary's, regenerated with an added f projector that was set by agreement with VASP.", "In our tests on oxides, the gap in r²SCAN with a U missed measured ones by 0.5 eV on average, and was about as often too wide as too narrow.", "r²SCAN+U can choose the wrong magnetic order, or give one to a crystal that really has none."], "caution": "Some of these results are doubtful; see the notes after them.", "structure": {"cell": {"a": 8.189, "b": 3.89, "c": 7.67}, "sites": [["Ba", "2a", 0, 0, 0], ["Nd", "2c", 0, 0, 0.5], ["Fe", "2f", 0.25, 0.5, 0.2489], ["Fe", "2f", 0.25, 0.5, 0.7366], ["O", "2e", 0.25, 0, 0.3072], ["O", "2e", 0.25, 0, 0.6866], ["O", "2f", 0.25, 0.5, 0.004], ["O", "4j", 0.0137, 0.5, 0.3021]], "relaxed_in": "r²SCAN+U (U = 2.5 eV on Fe)", "starting_structure": "a measured one from the Crystallography Open Database"}, "values": {"static_permittivity": 27.8, "electronic_permittivity": 5.98, "ionic_permittivity": 21.8, "refractive_index": 2.44, "principal_refractive_indices": [2.365, 2.462, 2.505], "birefringence": 0.14, "reflectance_below_the_gap": 0.176, "electronic_polarisability_Å3_per_formula_unit": 18.2, "static_permittivity_tensor": [[38.7, 0, 0], [0, 21.5, 0], [0, 0, 23.1]], "electronic_permittivity_tensor": [[6.27, 0, 0], [0, 6.06, 0], [0, 0, 5.59]], "born_charges_e": [{"site": "Ba", "mean": 2.79, "tensor": [[2.86, 0, 0.14], [0, 2.81, 0], [0.3, 0, 2.69]]}, {"site": "Nd", "mean": 4.28, "tensor": [[4.21, 0, -0.18], [0, 4.06, 0], [0.04, 0, 4.57]]}, {"site": "Fe1", "mean": 3.22, "tensor": [[3.62, 0, 0], [0, 3.71, 0], [0, 0, 2.34]]}, {"site": "Fe2", "mean": 2.26, "tensor": [[2.61, 0, 0], [0, 2.79, 0], [0, 0, 1.39]]}, {"site": "O1", "mean": -2.51, "tensor": [[-2.26, 0, 0], [0, -3.4, 0], [0, 0, -1.87]]}, {"site": "O2", "mean": -2.45, "tensor": [[-2.39, 0, 0], [0, -2.97, 0], [0, 0, -1.99]]}, {"site": "O3", "mean": -2.34, "tensor": [[-2.16, 0, 0], [0, -1.91, 0], [0, 0, -2.94]]}, {"site": "O4", "mean": -2.63, "tensor": [[-3.25, 0, 0.44], [0, -2.54, 0], [0.14, 0, -2.09]]}], "infrared_active_frequencies_cm-1": [52, 68, 79, 95, 97, 108, 158, 158, 159, 168, 176, 186, 198, 201, 238, 247, 263, 295, 296, 308, 362, 372, 487, 511, 541, 545, 657], "permittivity_that_each_adds": [3.12, 0.26, 0.57, 0.99, 2.85, 0.96, 0.03, 1.06, 3.15, 0.0, 0.34, 0.03, 0.95, 0.25, 0.14, 0.27, 0.13, 1.78, 2.72, 1.16, 0.16, 0.11, 0.28, 0.01, 0.32, 0.02, 0.12], "other_optical_frequencies_cm-1": [75, 106, 142, 144, 148, 169, 208, 244, 258, 268, 289, 318, 330, 334, 337, 381, 392, 434, 460, 506, 510, 524, 537, 653], "highest_polar_longitudinal_frequency_cm-1": 686}, "ground_state": {"method": "r²SCAN+U", "program": "our DFT code", "energy_above_hull_meV_per_atom": 2, "magnetic_order_without_4f_moments": "antiferromagnetic"}, "notes_on_the_results": {"notes": ["Perturbation theory here doesn't take r²SCAN with spin, so the electronic permittivity is PBEsol+U's, on the same structure. HSE06 gave no electronic permittivity. One of its runs stopped before its end. So PBEsol stood in for HSE06, with a U of 3.5 eV on Fe. In our tests PBEsol+U's value was 8 to 34% above HSE06's in seven magnets, and 81% in one with a narrow gap, so it doesn't compare well with another crystal's in HSE06.", "Of the 21.8 that the ions add to the mean permittivity, 3.15 comes from the vibration at 159 cm⁻¹ (kinetic energy 34% O, 32% Nd, 23% Fe and 11% Ba), 3.12 from that at 52 cm⁻¹ (48% Nd, 24% O, 16% Ba and 11% Fe) and 2.85 from that at 97 cm⁻¹ (69% Ba, 16% O and 11% Fe). The polar vibrations' mean frequency, weighted by what each adds and taken over inverse squares, is 102 cm⁻¹.", "The lowest optical vibration's kinetic energy is 48% Nd, 24% O, 16% Ba and 11% Fe, and the highest one's 90% O.", "With so narrow a gap the electronic permittivity can be far off.", "The structure's symmetry forbids piezoelectricity.", "For comparison, the crystal was relaxed again and calculated wholly in PBEsol, with a U of 3.5 eV on Fe. Its volume there is 2.2% smaller. Its gap on the k-mesh is then 1.00 eV. That gives a mean electronic permittivity of 6.10 and a static one of 28.8, with the lowest vibration at 52 cm⁻¹. That relaxation, and any run in PBEsol with phonons or Berry phases, count in this record's times, but not in its values.", "The remaining notes are on the crystal's structure and ground state.", "The crystal's relaxation began in space group Pmc2_1 with 18 atoms in the primitive cell, and ended within 0.03 Å of the higher symmetry of space group Pmma.", "The lowest calculated mixture of competing phases rests on the fitted energy of Fe, with which that metal's compounds are usually off by 0.1 eV for each of its atoms, and seldom by over 0.3. Alloys and other metal-rich compounds of Fe are left out in r²SCAN+U, and one of them might lower the mixture."]}, "run_times": {"this_property": ["Our DFT code, r²SCAN+U finite-difference Γ-point phonons with their ground state (36 atoms, 54 k-points, spin-polarised): 1.9 h on 16 vCPUs (Intel Xeon).", "Our DFT code, r²SCAN+U single point with Berry-phase polarisation, 24 runs (36 atoms, 5×5×5 k-mesh, spin-polarised): 41 s to 7.5 min each on 16 vCPUs, summing to 70 min.", "Our DFT code, HSE06 single point (36 atoms, 3×3×3 k-mesh, spin-polarised): 17 min on 16 vCPUs (Intel Xeon).", "Our DFT code, HSE06 DFPT permittivity and Born charges with their ground state, unfinished (36 atoms, 3×3×3 k-mesh, spin-polarised): 10 h on 32 vCPUs (Intel Xeon).", "Our DFT code, PBEsol+U single point, 2 runs (36 atoms, 3×3×3 k-mesh, spin-polarised): 57 to 63 s each on 4 vCPUs (Intel Xeon).", "Our DFT code, PBEsol+U single point (36 atoms, 96 k-points, spin-polarised): 61 s on 16 vCPUs (Intel Xeon).", "Our DFT code, PBEsol+U search for the lowest filling of the orbitals (36 atoms, 8 k-points, spin-polarised, light settings): 2.5 min on 4 vCPUs (Intel Xeon).", "Our DFT code, PBEsol+U single point with band energies, 6 runs (36 atoms, 96 k-points, spin-polarised): from 20 s (bands at 10 k-points) to 96 s (bands at 31 k-points) on 16 vCPUs, summing to 6.1 min.", "Our DFT code, PBEsol+U DFPT permittivity and Born charges with their ground state (36 atoms, 54 k-points, 96-point k-mesh for the field's response in a reduced basis, spin-polarised): 14 min on 32 vCPUs (Intel Xeon).", "Our DFT code, PBEsol+U relaxation, 2 runs (36 atoms, spin-polarised): 40 s (96 k-points, 2 steps) and 2.1 min (3×3×3 k-mesh, 15 steps) on 16 vCPUs (AMD EPYC).", "Our DFT code, PBEsol+U DFPT Γ-point phonons, permittivity and Born charges with their ground state (36 atoms, 54 k-points, 96-point k-mesh for the field's response in a reduced basis, spin-polarised): 3.8 h on 32 vCPUs (Intel Xeon).", "Together these used 505 vCPU-hours."]}}